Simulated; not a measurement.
{"formula": "CsPdI2Br6", "space_group": "C2", "property": "magnetic ground state among collinear orders", "method": {"name": "r²SCAN+rVV10", "program": "dft", "known_error": "On insulators without a U in our tests, it told rightly whether a magnet has a net moment or is an antiferromagnet in 124 of 135, missed measured ordered moments by 0.4 μB on average, and gave an order to 9 of 22 that really have none. Its competing phases and elements may have used any of our builds. Put on one zero, their energies agreed within 0.13 meV per atom in nine of ten, but about one magnetic run in fifty ended in another state."}, "notes": ["The moments are spins alone, and a site's is that within a sphere whose radius is about 0.4 of its atom's shortest bond.", "A label such as Br3 counts that element's sites, in the structure's order.", "The values with spin–orbit coupling rest on a further run, with no atom moved and the spins started along c. All the others leave it out.", "Without a U, the gap in r²SCAN+rVV10 of a compound with moments on an open d shell can be several times too narrow."], "caution": "Some of these results are doubtful; see the notes after them.", "values": {"magnetic_order": "antiferromagnetic", "kind_of_order_is_decided_in_this_method": true, "net_moment_μB_per_formula_unit": 0.0, "site_moments_μB": {"Pd": [0.46, -0.46], "Br3": [0.13, -0.13]}, "with_spin_orbit": {"sizes_of_spin_moments_μB": {"Pd": 0.46}}, "without_it_on_the_same_k_points": {"sizes_of_spin_moments_μB": {"Pd": 0.46}}, "list_of_orders": [{"order": "the ground state's order (spins opposed in all of the Pd–Pd pairs at 8.04 Å and none at 8.21 Å)", "energy_meV_per_magnetic_atom": -1.8}, {"order": "spins opposed in none of the Pd–Pd pairs at 8.04 Å and all at 8.21 Å", "energy_meV_per_magnetic_atom": -1.6}, {"order": "spins opposed in half of the Pd–Pd pairs at 8.04 Å and none at 8.21 Å", "energy_meV_per_magnetic_atom": -1.1}, {"order": "spins opposed in half of the Pd–Pd pairs at 8.04 Å and all at 8.21 Å", "energy_meV_per_magnetic_atom": -0.9}, {"order": "parallel spins", "energy_meV_per_magnetic_atom": 0}]}, "structure": {"cell": {"a": 11.67, "b": 11.123, "c": 8.231, "beta": 129.95}, "sites": [["Cs", "2a", 0, 0, 0], ["Pd", "2b", 0, 0.5286, 0.5], ["I", "4c", 0.2329, 0.8706, 0.6708], ["Br", "4c", 0.1425, 0.3684, 0.7621], ["Br", "4c", 0.1544, 0.6799, 0.7981], ["Br", "4c", 0.1986, 0.5666, 0.4312]], "relaxed_in": "r²SCAN+rVV10", "starting_structure": "a calculated one from the Alexandria database"}, "ground_state": {"method": "r²SCAN+rVV10", "program": "dft", "energy_above_hull_meV_per_atom": 104}, "notes_on_the_results": {"notes": ["By their coarse meshes of k-points, the list's energies can be several meV off.", "The crystal's relaxation began in space group P1 with 10 atoms in the primitive cell, and ended within 0.03 Å of the higher symmetry of space group C2.", "Started from a learned potential's guess instead, DFT relaxes the crystal into another form, with space group P1 and 37.25 Å³ per atom, which is 7 meV per atom lower, and which the energy above the hull doesn't count. That form is antiferromagnetic, with moments of up to 0.46 μB within atomic spheres.", "Spins are opposed in all of the Pd–Pd pairs at 8.06 Å and in none at 8.23 Å. The spins form alternating (010) layers, 5.6 Å apart. With its spins parallel, the net moment is 1.00 μB per formula unit, which counts the spin outside the spheres too. The spins lie 8.0 Å or more apart and hardly couple, so they would be paramagnetic at all but the lowest temperatures.", "This is the lowest state found from 11 collinear starts. The list's distances and energies, per Pd, are from rougher runs with fewer k-points, on the structure relaxed from parallel spins. With the two compared states relaxed and with the full k-points, this state lies 1.7 meV per Pd below parallel spins. The list leaves out further states, from 0.0 up."]}}